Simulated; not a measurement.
{"formula": "MoPd3Pt4", "space_group": "I4/mmm", "property": "magnetic ground state among collinear orders", "method": {"name": "r²SCAN", "program": "dft", "known_error": "On metals with no moment on V to Ni or in an f shell in our tests, it told rightly whether a magnet has a net moment or is an antiferromagnet in 4 of 7, gave moments to 7 of 18 that have no magnetic order, and made weak magnets' moments several times too large. Its competing phases and elements may have used any of our builds. Put on one zero, their energies agreed within 0.13 meV per atom in nine of ten, but about one magnetic run in fifty ended in another state."}, "notes": ["The moments are spins alone, and a site's is that within a sphere whose radius is about 0.4 of its atom's shortest bond.", "The values with spin–orbit coupling rest on a further run, with no atom moved and the spins started along c. All the others leave it out.", "The polarisation is averaged over about 0.1 eV."], "caution": "Some of these results are doubtful; see the notes after them.", "structure": {"cell": {"a": 3.923, "c": 15.712}, "sites": [["Mo", "2a", 0, 0, 0], ["Pd", "2b", 0, 0, 0.5], ["Pd", "4e", 0, 0, 0.2516], ["Pt", "8g", 0, 0.5, 0.1205]], "relaxed_in": "r²SCAN", "starting_structure": "a calculated one from the Alexandria database"}, "values": {"magnetic_order": "ferromagnetic", "kind_of_order_is_decided_in_this_method": false, "net_moment_μB_per_formula_unit": 0.48, "magnetisation_T": 0.046, "site_moments_μB": {"Mo": 0.39}, "spin_polarisation_at_fermi_level_percent": 13, "with_spin_orbit": {"sizes_of_spin_moments_μB": {"Mo": 0.2}, "net_spin_moment_μB_per_formula_unit": 0.26}, "without_it_on_the_same_k_points": {"sizes_of_spin_moments_μB": {"Mo": 0.29}, "net_spin_moment_μB_per_formula_unit": 0.36}, "list_of_orders": [{"order": "parallel spins", "energy_meV_per_magnetic_atom": 0}, {"order": "spins opposed in all of the Mo–Mo pairs at 3.92 Å and half at 8.33 Å", "energy_meV_per_magnetic_atom": 3.1}, {"order": "no moments", "energy_meV_per_magnetic_atom": 6.2}, {"order": "spins opposed in none of the Mo–Mo pairs at 3.92 Å and all at 8.33 Å", "energy_meV_per_magnetic_atom": 6.7}]}, "ground_state": {"method": "r²SCAN", "program": "dft", "energy_above_hull_meV_per_atom": 21}, "notes_on_the_results": {"notes": ["By their coarse meshes of k-points, the list's energies can be several meV off.", "The magnetic order is undecided, since the lowest states are too close to rank with confidence. One of them has opposed spins and no net moment, and the values are for another. DFT often gives a metal weak moments that the real one lacks, so this one's may not be real.", "This is the lowest state found from five collinear starts. The list's distances and energies, per Mo, are from rougher runs with fewer k-points, on the structure relaxed from parallel spins. With the two compared states relaxed and with the full k-points, the best other state lies 1.3 meV per Mo higher."]}}